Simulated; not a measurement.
{"conductor": "TiC (rock salt)", "boundary": "Σ35 (513)[11-2] symmetric tilt boundary", "disorientation_deg": 34.0, "series": ["The resistance of grain boundaries in TiC (rock salt): symmetric tilt about [11-2]", "The resistance of the Σ35 (513)[11-2] symmetric tilt boundary in cubic conductors"], "method": "Landauer transmission at zero bias between two semi-infinite perfect crystals, from plane-wave PAW DFT in our DFT code, in r²SCAN, PBEsol and LAK (the meta-GGA of Lebeda, Aschebrock and Kümmel), all on one structure. The junction's potential comes from a slab of 186 atoms, with about 25 Å or more of each crystal, k-points that span 57 Å or more, Fermi–Dirac occupations at 300 K and no search for lower electronic states. Each crystal's potential comes from a bulk run of its own. The plane waves fade out smoothly around 390 eV in r²SCAN, 390 eV in PBEsol and 570 eV in LAK. The conductance per area, G, is averaged over the electrons' energies at 300 K, with the atoms at rest, and is summed over 2,117 inequivalent k-points in r²SCAN, which the program refined. With G₁ and G₂ the perfect crystals' ballistic conductances, the specific resistance is 1/G − (1/G₁ + 1/G₂)/2, a formula that takes the arriving electrons' directions to be randomised. 1 fΩ m² is 10⁻¹⁵ Ω m². In r²SCAN, PBEsol and LAK we left out the program's second self-consistent run, at 300 K and on refined k-points.", "structure_found_by": "The clean boundary is flat, ordered and at 0 K. 453 trials on interatomic potentials, ranked by the learned potential PET-MAD, proposed its forms, at the crystal's own composition. r²SCAN relaxed the best in a periodic bicrystal, whose boundaries are about 13 Å apart, and this is the lowest that ended soundly, or the simplest that ties with it. It was then set between two perfect crystals at r²SCAN's lattice, which were held at the offset of that bicrystal's grains, and r²SCAN relaxed the 19 Å between them again, in a slab with about 7 Å or more of each.", "tests": "On 15 ordered grain boundaries in 11 conductors, 25 Å of each crystal in the slab changed the resistance by at most 0.5%. Relaxing a region about 10 Å thicker around each of those boundaries changed its resistance by at most 2%. As a second code, SIESTA with TBtrans repeated 200 of our smaller ordered boundaries in PBEsol, on the same structures and by the same formula. Of those, 95 had a guest, and 183 were drawn at random. It gave no result on 2 more. Our DFT code's whole resistance differed from SIESTA's by a median 1.3%, and by at most 20%.", "lab_check": "We found no usable measurement of the resistance of a boundary or fault in such a compound. On elemental metals' clean boundaries this method missed its lab check, as in earlier studies, since real polycrystals resisted up to several times as much.", "results": {"r²SCAN": {"specific_resistance_fOhm_m2": 9.56, "conductance_per_fOhm_m2": 0.07901, "perfect_crystal's_ballistic_conductance_per_fOhm_m2": 0.323, "percent_of_channels_reflected": 75.5, "program's_estimate_of_the_k_sum's_error_in_the_conductance_percent": 0.8}, "PBEsol": {"specific_resistance_fOhm_m2": 8.72, "conductance_per_fOhm_m2": 0.08447, "perfect_crystal's_ballistic_conductance_per_fOhm_m2": 0.321, "percent_of_channels_reflected": 73.7, "program's_estimate_of_the_k_sum's_error_in_the_conductance_percent": 0.8}, "LAK": {"specific_resistance_fOhm_m2": 9.72, "conductance_per_fOhm_m2": 0.07824, "perfect_crystal's_ballistic_conductance_per_fOhm_m2": 0.327, "percent_of_channels_reflected": 76.1, "program's_estimate_of_the_k_sum's_error_in_the_conductance_percent": 0.8}}, "range_across_methods_as_percent_of_their_mean": 10.7, "resistivity_that_one_such_boundary_across_a_line_every_10_nm_would_add_uOhm_cm": {"r²SCAN": 95.6, "PBEsol": 87.2, "LAK": 97.2}, "copper_calculated_likewise": {"boundary": "Σ5 (210)[001] symmetric tilt boundary", "specific_resistance_fOhm_m2": {"r²SCAN": 0.142, "PBEsol": 0.14, "LAK": 0.146}, "this_boundary's_over_that": {"r²SCAN": 67, "PBEsol": 62, "LAK": 67}}, "the_boundary": {"about": "In r²SCAN, for the clean boundary in the periodic bicrystal. A bond joins unlike atoms within 2.7 Å. An atom is disturbed if its neighbours lie, as a root mean square, over a tenth of the shortest bond from their places in either grain.", "lattice_constants_A": [4.328, 4.328, 4.328], "energy_J_m2": 2.348, "excess_volume_A3_per_A2": 0.24, "repeat's_area_A2": 27.7, "the_boundary's_plane_is": "no mirror or glide plane", "disturbed_atoms_per_nm2": 54.2, "net_bonds_missing_per_nm2": 10.8, "shortest_distances_A": {"bicrystal": {"C–C": 1.4, "C–Ti": 1.99, "Ti–Ti": 2.8}, "bulk": {"C–C": 3.06, "C–Ti": 2.16, "Ti–Ti": 3.06}}}, "its_electrons": {"method": "r²SCAN", "percent_reflected_at_0.15_eV_below_the_Fermi_level_at_it_and_0.15_eV_above": [76, 75, 72], "least_and_most_Bader_charge_e": {"between_the_crystals": {"C": [-1.86, -1.11], "Ti": [1.59, 1.81]}, "in_the_lower_crystal": {"C": -1.79, "Ti": 1.79}}}, "structure": {"repeat_in_the_plane_A": [[5.3002, 0.0, 0.0], [-0.8834, 5.226, 0.0]], "lower_crystal": {"fills_the_heights_below_A": 3.453, "vectors_A": [[0.8834, -5.226, 0.0], [5.3002, 0.0, 0.0], [2.6501, -1.3438, 0.7315]], "atoms_A": [["Ti", -0.34, 2.69, 6.196], ["C", -0.34, 4.481, 9.487]]}, "atoms_between_A": [["C", 1.424, 4.779, 3.631], ["Ti", 3.193, 1.495, 3.996], ["C", 4.073, 3.437, 4.364], ["Ti", 0.539, 0.151, 4.722], ["C", 1.425, 2.09, 5.093], ["Ti", 2.308, 4.035, 5.449], ["C", 4.073, 0.746, 5.826], ["Ti", -0.344, 2.686, 6.184], ["C", 0.544, 4.628, 6.566], ["Ti", 2.299, 1.344, 6.912], ["C", 3.184, 3.281, 7.291], ["Ti", 4.954, 0.009, 7.636], ["C", 0.533, 1.938, 8.019], ["Ti", 1.426, 3.873, 8.344], ["C", 3.198, 0.596, 8.769], ["Ti", 4.059, 2.521, 9.087], ["C", -0.349, 4.46, 9.474], ["Ti", 1.439, 1.214, 9.856], ["C", 2.308, 3.138, 10.296], ["Ti", 3.163, 5.026, 10.537], ["C", 4.906, 1.804, 10.963], ["Ti", 0.499, 3.747, 11.15], ["C", 2.298, 0.465, 11.678], ["Ti", 3.31, 2.375, 12.271], ["C", 4.124, 4.269, 12.466], ["Ti", 0.459, 0.903, 12.55], ["C", 2.321, 0.01, 13.008], ["Ti", 0.325, 3.564, 13.938], ["C", 4.744, 1.673, 14.089], ["Ti", 3.001, 4.878, 14.453], ["C", 2.101, 2.97, 14.807], ["Ti", 1.2, 1.089, 15.322], ["C", -0.542, 4.333, 15.572], ["Ti", 3.83, 2.371, 15.942], ["C", 2.988, 0.447, 16.254], ["Ti", 1.228, 3.749, 16.722], ["C", 0.34, 1.785, 17.039], ["Ti", 3.863, 5.075, 17.433], ["C", 2.988, 3.139, 17.771], ["Ti", 2.106, 1.201, 18.17], ["C", 0.34, 4.477, 18.498], ["Ti", 4.75, 2.539, 18.879], ["C", 3.872, 0.598, 19.231], ["Ti", 2.107, 3.884, 19.617], ["C", 1.225, 1.939, 19.968], ["Ti", 0.339, -0.001, 20.346], ["C", 3.873, 3.286, 20.704], ["Ti", 2.992, 1.344, 21.076], ["C", 1.223, 4.627, 21.433], ["Ti", 0.343, 2.684, 21.795]], "upper_crystal": {"fills_the_heights_above_A": 21.981, "vectors_A": [[-0.8834, 5.226, 0.0], [-5.3002, 0.0, 0.0], [-2.6501, 1.3438, 0.7315]], "atoms_A": [["Ti", 4.757, 2.536, 18.872], ["C", 4.757, 0.745, 22.164]]}}, "run_times": ["r²SCAN relaxation between two leads, in our DFT code (88 atoms): 125 s on 32 vCPUs (AMD EPYC).", "r²SCAN transmission in our DFT code (186 atoms): 8,063 s on 32 vCPUs (Intel Xeon).", "PBEsol transmission in our DFT code (186 atoms): 4,500 s on 32 vCPUs (AMD EPYC 9755).", "LAK transmission in our DFT code, in which at least one calculation stopped for want of memory (186 atoms): 737 s on 32 vCPUs (AMD EPYC).", "LAK transmission in our DFT code (186 atoms): 251 s on one H100."]}